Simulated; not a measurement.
{"formula": "LaRu2Sn2", "space_group": "I4/mmm", "property": "Bader charges", "method": {"name": "r²SCAN, with Bader's analysis of the density", "program": "our DFT code", "known_error": "In our tests on over 100 crystals, our DFT code's and VASP's mean charges of an element differed by 0.01 e in the median, and by about 0.3 e at most, in perchlorates, where our DFT code's match a calculation with all the electrons."}, "notes": ["A Bader charge is not an oxidation state: in a salt it's usually smaller, and in an alloy it also counts how the atoms share the space.", "Our own script averages the atoms' charges, and gives any maximum of the density on a bond between two like atoms of a non-metal or metalloid to those atoms.", "Electrons between the atoms, as in an electride, count as an atom's unless the density has a maximum there.", "The values leave out spin–orbit coupling."], "values": {"mean_charges_e": {"La": 1.62, "Ru": -0.76, "Sn": -0.05}, "mean_basin_volumes_Å3": {"La": 23.2, "Ru": 21.8, "Sn": 22.4}}, "structure": {"cell": {"a": 4.568, "c": 10.695}, "sites": [["La", "2a", 0, 0, 0], ["Ru", "4d", 0, 0.5, 0.25], ["Sn", "4e", 0, 0, 0.3638]], "relaxed_in": "r²SCAN", "starting_structure": "a calculated one from the Alexandria database"}, "ground_state": {"method": "r²SCAN", "program": "our DFT code", "energy_above_hull_meV_per_atom": 65, "magnetic_order": "none"}, "run_times": {"this_property": ["Our DFT code, r²SCAN single point with Bader charges (5 atoms, 864 k-points): 24 s on 4 vCPUs (Intel Xeon)."]}}